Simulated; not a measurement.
{"formula": "Zr5AgIn4", "space_group": "P4/mmm", "property": "orbital make-up of the electronic states", "method": {"name": "r²SCAN, with Löwdin's projections of the states", "program": "our DFT code", "known_error": "In our tests on 61 crystals, our DFT code and VASP agreed within 0.05 eV on a centre and 1 point on a share nine times in ten, but another choice of orbitals often changes a share by 10 to 60% of itself, and typically moves a centre by 0.1 eV, or by 0.3 for an early metal's d and 0.7 for a metal's p."}, "notes": ["Our DFT code projects the states on free atoms' orbitals, made orthogonal by Löwdin's method, and our own script averages over energy, so counts and shares are approximate.", "A shell's centre is the mean energy of the middle 80% of its filled states, over all its element's atoms, and its marks are the means around their 10% and 90% points. Its count includes its share of the bonds, so a formally empty shell has one too.", "Energies are from the Fermi level, and states are counted down to −12 eV, or −17 for Zr 4d, In 5s and In 5p. A shell may have gaps between its marks, so its centre is a mean and needn't be a level. Weight in a distant band can pull a mark far out, and the centre too.", "Densities of states are of both spins, and are converged to about 5%, except beside narrow peaks and in dips. Those at the Fermi level are averaged over about 0.1 eV, so beside a steep edge they take in its tail.", "The rest of the states lies in shells that aren't named, such as most elements' outer s, or in no orbital, as between the atoms. Most metals' empty p shells aren't projected on, so their neighbours' counts and shares take in part of that weight.", "These states are calculated without spin–orbit coupling, which would split In 5p."], "structure": {"cell": {"a": 3.14, "c": 21.774}, "sites": [["Zr", "1a", 0, 0, 0], ["Zr", "2g", 0, 0, 0.2049], ["Zr", "2g", 0, 0, 0.4068], ["Ag", "1d", 0.5, 0.5, 0.5], ["In", "2h", 0.5, 0.5, 0.1022], ["In", "2h", 0.5, 0.5, 0.3061]], "relaxed_in": "r²SCAN", "starting_structure": "a calculated one from the Alexandria database"}, "values": {"filled_shells": {"Zr 4d": {"electrons_per_atom": 3.1, "centre_eV": -1.59, "lower_mark_eV": -4.8, "upper_mark_eV": -0.3}, "Ag 4d": {"electrons_per_atom": 9.7, "centre_eV": -5.29, "lower_mark_eV": -5.8, "upper_mark_eV": -4.4}, "In 5s": {"electrons_per_atom": 1.1, "centre_eV": -6.19, "lower_mark_eV": -8.3, "upper_mark_eV": -3.1}, "In 5p": {"electrons_per_atom": 2.3, "centre_eV": -2.82, "lower_mark_eV": -6.6, "upper_mark_eV": -0.9}}, "states_at_the_fermi_level_per_eV_per_atom": 0.57, "mean_states_per_eV_per_atom_in_ranges_from_the_fermi_level": {"−1.5 to 0 eV": 0.75, "−0.3 to 0 eV": 0.56, "0 to 0.3 eV": 0.67, "0 to 1.5 eV": 0.59}, "shares_at_the_fermi_level_percent": {"Zr 4d": 79, "In 5p": 10, "In 5s": 2, "Ag 4d": 1, "the rest": 8}, "states_at_the_fermi_level_per_eV_per_atom_of_its_element": {"Zr 4d": 0.9, "Ag 4d": 0.065, "In 5s": 0.027, "In 5p": 0.14}}, "ground_state": {"method": "r²SCAN", "program": "our DFT code", "energy_above_hull_meV_per_atom": 20, "magnetic_order": "none"}, "notes_on_the_results": {"notes": ["Within 1.5 eV of the Fermi level the density of states, per eV and atom and averaged over about 0.1 eV, is highest (1.10) at −0.70 eV. It stays above half of that from −1.33 to −0.18 eV. Within 1.5 eV of the Fermi level it is lowest (0.47) at +0.90 eV."]}, "run_times": {"this_property": ["Our DFT code, r²SCAN single point with density of states (10 atoms, 363 k-points, 1,323-point k-mesh for the density of states): 17 s on 16 vCPUs (AMD EPYC)."]}}